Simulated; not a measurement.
{"formula": "La2InBi5", "space_group": "Cmmm", "property": "surface energy and work function", "of": {"face": "(1 1 0)", "termination": "half a plane of Bi, with La at 1.61 Å beneath it as cut"}, "method": {"name": "r²SCAN+rVV10 on a slab", "program": "dft", "known_error": "In our r²SCAN tests, work functions were 0.2 eV too low on average and up to 0.7 (37 faces of 16 crystals), and five elements' mean surface energies within 21% of measurement; compounds' are untested."}, "notes": ["The surface stress is rough: in our test on one face of a metal, it went from 0.8 to 1.9 N/m with the mesh and the thickness.", "The cut leaves half of one plane on each side, and a face that ends in a whole plane can have very different values.", "The cut breaks 17.1 La–Bi (3.46 to 3.47 Å), 8.6 Bi–Bi (3.46 to 3.58 Å) and 2.9 In–Bi (3.46 Å) bonds per nm², for the two new faces together.", "The slab is bare and stoichiometric. A learned potential (PET-OMat) chose its cut and starting positions, from which r²SCAN+rVV10 relaxed it, with its middle held. A reconstruction may have been missed, and no other thickness was tried.", "The values leave out spin–orbit coupling."], "structure": {"cell": {"a": 9.379, "b": 10.167, "c": 5.068}, "sites": [["La", "4i", 0, 0.2339, 0], ["In", "2c", 0.5, 0, 0.5], ["Bi", "2d", 0, 0, 0.5], ["Bi", "4f", 0.25, 0.25, 0.5], ["Bi", "4g", 0.2694, 0, 0]], "relaxed_in": "r²SCAN+rVV10", "starting_structure": "a calculated one from the Alexandria database", "slab": {"atoms": 32, "thickness_A": 13.8, "surface_cell": {"a": 6.92, "b": 10.14, "gamma": 90.0}}}, "values": {"surface_energy_J_per_m2": 0.67, "work_function_eV": 4.18, "tensile_surface_stress_averaged_over_directions_N_per_m": 1.0, "outer_atoms_move_out_from_slab_middle_A": {"Bi": {"least": -0.17, "greatest": 0.13}}}, "ground_state": {"method": "r²SCAN+rVV10", "program": "dft", "energy_above_hull_meV_per_atom": 43, "magnetic_order": "none"}, "notes_on_the_results": {"notes": ["Another cut of this face gives 0.73 J/m², as the mean of its two sides.", "Another cut of this face gives 0.68 J/m²."]}, "run_times": {"this_property": ["The learned potential PET-OMat, first guess at the structure, which DFT may not use (8 atoms): 11 s on 4 vCPUs (AMD EPYC).", "The learned potential PET-OMat, screening and relaxations of candidate slabs, 3 runs (at most 112 atoms): from 54 s (1 face) to 2.3 min (12 faces) on 16 vCPUs, summing to 4.2 min.", "r²SCAN+rVV10 relaxation in a fixed cell, 6 runs (cell with vacuum): from 68 s (16 atoms, 48 k-points, 9 steps) to 4.0 min (32 atoms, 24 k-points, 8 steps) on 16 vCPUs (Intel Xeon), summing to 14 min.", "r²SCAN+rVV10 single point, 10 runs: from 25 s (8 atoms, 858 k-points) to 1.9 min (32 atoms, 48 k-points, cell with vacuum) on 16 vCPUs (Intel Xeon), summing to 13 min.", "Together these used 8.3 vCPU-hours.", "These runs were for 6 cuts of its faces together."]}}